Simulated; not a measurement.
{"material": "CuTe on c-BN(110)", "family": "contacts to nitride semiconductors", "design": {"semiconductor": "c-BN", "face": "(110)", "contact": "CuTe"}, "name": "CuTe on c-BN(110)", "semiconductor": "c-BN", "semiconductor_face": "(110)", "contact": "CuTe", "contact_structure": "relaxed from COD 1526237", "contact_space_group": "Pmmn", "spin": "none, so any magnetic order is left out", "terminating_element": null, "segregated_element": null, "method": "Periodic cells of alternating semiconductor and contact, each with two interfaces and its own orientation of the contact, which takes the strain. The learned potential PET-MAD chose each cell's endings and arrangement. Our DFT code then relaxed all but the semiconductor's middle in r²SCAN (PAW, 480 eV). That build's own runs of the bulk crystals set its energies and levels against tables of the crystals' lattices, energies of formation and HSE06 band edges. Those tables and the comparison with measurements were made beforehand, with older builds of our DFT code. The potential searched cell 2 twice, on slabs with 6 and with 12 Å of the contact, and the first structure was kept unless the second was over 0.02 J/m² lower by that potential. A barrier joins r²SCAN's Fermi level to the bulk's HSE06 band edges through the electrostatic potential in that middle, with spin–orbit coupling in the valence edge. It and the interface energy are means of the cell's two interfaces. The interface energy is against the bulk semiconductor and the strained contact, whose strain energy is the learned potential's, at the chemical potentials given, which are in the middle of any range that is left free, and against the pure element for any added atoms. That with no reservoir has each cell at the potentials that favour it least, of those that the two crystals allow. A relaxation has settled once its forces are under 0.12 eV/Å and the next step promises under 0.03 eV, or once they are under 0.35 eV/Å and two steps have gained under 0.03 eV.", "check_against_measurements": {"summary": "This method failed its comparison with measurements on such contacts. Against published electron barriers of 13 contacts on GaN and AlN, it was 1.16 eV off (root mean square), though studies of n-type and p-type layers differ by more than that among themselves. Within one study, the difference between two contacts was 1.00 eV off, which is worse than the 0.42 eV of predicting none. AlGaN₂, BN, most compounds and interface energies are unchecked. That comparison came before the search was made to favour stoichiometric faces, and a rerun of most of its cases was still worse than predicting none. The calculated gaps of GaN and AlN are 3.15 and 5.61 eV, against a measured 3.43 (Liu et al., MRS Proceedings) and 6.02 (Physical Review B 82, 075208, 2010). So these values are this method's, and aren't known to be a real contact's.", "properties": {}}, "notes": ["every interface is clean and at 0 K; the search lets the outer 3 to 4 Å of each crystal mix, which for a reactive metal can take up most or all of the contact, as that may be only 11 Å thick", "the search is short and can miss the lowest arrangement, and the barriers have no image lowering or band bending", "the k-mesh is shifted to leave out the zone's centre, so states at a band's very edge aren't sampled; a negative barrier means that the Fermi level lies in the band, and its size is rough", "VASP supplied the band edges' small steps from the k-mesh to the true extrema, and the spin–orbit shift", "in choosing the cells, any more or less N than a stoichiometric face has was priced at whichever end of the semiconductor's range of chemical potentials favours it least"], "caution": "Some of these results are doubtful; see the notes after them.", "electron_barrier_eV": 2.62, "hole_barrier_eV": 3.16, "hse06_band_gap_eV": 5.78, "interface_energy_J_per_m2": 3.3, "interface_energy_with_no_reservoir_J_per_m2": 3.3, "values_are": "means over the cells", "cells_without_a_result": 0, "barrier_standard_error_eV": 0.41, "barrier_standard_error_is": "from these cells' scatter", "chemical_potentials_against_the_elements_eV": {"B": -1.32, "N": -1.32, "Cu": -0.08, "Te": -0.08}, "cells": [{"contact_face": "(100)", "contact_strains_percent": [-1.8, -4.5], "area_angstrom2": 55.4, "formula": "B96Cu18N96Te18", "electron_barrier_eV": 3.03, "hole_barrier_eV": 2.75, "interface_energy_J_per_m2": 3.21, "k_mesh": [4, 4, 1], "largest_force_eV_per_angstrom": 0.267, "relaxation_settled": true, "thickest_mixed_layer_angstrom": 0.0, "contact_atoms": 36, "contact_atoms_over_3.6_angstrom_from_the_semiconductors": 28, "structure_from_the_learned_potential": {"lattice_angstrom": [[0.0, 7.227, 0.0], [-7.665, 0.0, 0.0], [3.8, 1.784, 37.461]], "species": ["Cu", "Cu", "Te", "Te", "Te", "Te", "Cu", "Cu", "N", "N", "N", "N", "N", "N", "B", "B", "B", "B", "B", "B", "N", "N", "N", "N", "B", "B", "B", "B", "B", "N", "N", "B", "N", "N", "N", "N", "N", "N", "B", "B", "B", "B", "B", "B", "B", "B", "B", "B", "N", "N", "B", "N", "N", "B", "N", "N", "N", "N", "N", "B", "B", "N", "B", "N", "B", "B", "N", "B", "N", "N", "N", "N", "N", "N", "B", "B", "B", "B", "B", "B", "N", "N", "N", "N", "N", "N", "B", "B", "B", "B", "B", "B", "N", "N", "N", "N", "N", "N", "B", "B", "B", "B", "B", "B", "N", "N", "N", "N", "N", "N", "B", "B", "B", "B", "B", "B", "N", "N", "N", "N", "N", "N", "B", "B", "B", "B", "B", "B", "N", "N", "N", "N", "N", "N", "B", "B", "B", "B", "B", "B", "B", "B", "N", "B", "N", "N", "B", "N", "N", "N", "B", "B", "B", "N", "N", "B", "N", "B", "N", "N", "B", "B", "B", "N", "B", "B", "B", "B", "B", "B", "N", "N", "N", "N", "N", "N", "N", "N", "B", "B", "B", "B", "B", "N", "B", "N", "N", "N", "B", "B", "B", "B", "B", "B", "N", "N", "N", "N", "N", "N", "Cu", "Cu", "Te", "Te", "Te", "Te", "Cu", "Cu", "Cu", "Cu", "Te", "Te", "Te", "Te", "Cu", "Cu", "Cu", "Cu", "Te", "Te", "Te", "Te", "Cu", "Cu", "Cu", "Cu", "Te", "Te"], "cartesian_positions_angstrom": [[-1.256, 6.085, -13.386], [-5.088, 6.05, -13.269], [-3.16, 4.442, -13.045], [-7.02, 4.443, -13.037], [-1.254, 1.24, -12.398], [-5.093, 1.117, -12.237], [-3.055, 6.769, -11.65], [-7.123, 6.765, -11.644], [-2.564, 6.247, -9.633], [-7.651, 6.234, -9.628], [-2.557, 2.644, -9.563], [-5.108, 6.236, -9.555], [-7.668, 2.649, -9.565], [-5.112, 2.645, -9.546], [-1.279, 5.577, -9.372], [-1.279, 1.981, -9.361], [-6.395, 1.984, -9.343], [-3.832, 1.982, -9.339], [-3.839, 5.572, -9.336], [-6.373, 5.565, -9.34], [-1.27, 0.867, -8.339], [-6.388, 0.866, -8.333], [-1.283, 4.493, -8.335], [-3.826, 0.865, -8.326], [-2.557, 3.599, -8.328], [-7.659, -0.006, -8.331], [-5.108, -0.013, -8.318], [-7.669, 3.601, -8.326], [-2.551, -0.004, -8.326], [-6.394, 4.479, -8.32], [-3.831, 4.48, -8.319], [-5.112, 3.604, -8.315], [-7.665, 6.318, -7.032], [-2.551, 6.313, -7.03], [-2.552, 2.704, -7.018], [-7.662, 2.7, -7.019], [-5.113, 6.306, -7.015], [-5.107, 2.704, -7.016], [-1.275, 1.805, -6.99], [-6.381, 1.8, -6.99], [-1.274, 5.416, -6.99], [-6.391, 5.41, -6.988], [-3.83, 1.804, -6.985], [-3.83, 5.416, -6.99], [-7.659, 3.608, -5.733], [-2.549, -0.004, -5.737], [-7.664, -0.001, -5.735], [-2.549, 3.614, -5.733], [-1.27, 4.512, -5.744], [-6.387, 0.896, -5.749], [-5.109, -0.007, -5.734], [-6.384, 4.509, -5.746], [-1.277, 0.9, -5.751], [-5.103, 3.612, -5.732], [-3.828, 0.896, -5.743], [-3.826, 4.515, -5.749], [-7.66, 2.708, -4.467], [-2.555, 6.326, -4.471], [-2.546, 2.711, -4.469], [-6.381, 1.805, -4.462], [-1.276, 5.427, -4.459], [-7.663, 6.324, -4.47], [-6.386, 5.422, -4.463], [-5.107, 6.321, -4.464], [-3.828, 5.42, -4.46], [-3.824, 1.81, -4.457], [-5.105, 2.71, -4.468], [-1.271, 1.806, -4.459], [-1.278, 4.517, -3.194], [-1.278, 0.903, -3.194], [-6.387, 4.517, -3.194], [-6.387, 0.903, -3.194], [-3.832, 4.517, -3.194], [-3.832, 0.903, -3.194], [0.0, 0.0, -3.194], [0.0, 3.613, -3.194], [-5.11, 0.0, -3.194], [-5.11, 3.613, -3.194], [-2.555, 0.0, -3.194], [-2.555, 3.613, -3.194], [0.0, 6.323, -1.916], [0.0, 2.71, -1.916], [-5.11, 6.323, -1.916], [-5.11, 2.71, -1.916], [-2.555, 6.323, -1.916], [-2.555, 2.71, -1.916], [-6.387, 1.807, -1.916], [-6.387, 5.42, -1.916], [-3.832, 1.807, -1.916], [-3.832, 5.42, -1.916], [-1.278, 1.807, -1.916], [-1.278, 5.42, -1.916], [-6.387, 0.903, -0.639], [-6.387, 4.517, -0.639], [-3.832, 0.903, -0.639], [-3.832, 4.517, -0.639], [-1.278, 0.903, -0.639], [-1.278, 4.517, -0.639], [-5.11, 3.613, -0.639], [-5.11, 7.227, -0.639], [-2.555, 3.613, -0.639], [-2.555, 7.227, -0.639], [0.0, 3.613, -0.639], [0.0, 7.227, -0.639], [-5.11, 2.71, 0.639], [-5.11, 6.323, 0.639], [-2.555, 2.71, 0.639], [-2.555, 6.323, 0.639], [-7.665, 2.71, 0.639], [-7.665, 6.323, 0.639], [-3.832, 5.42, 0.639], [-3.832, 1.807, 0.639], [-1.278, 5.42, 0.639], [-1.278, 1.807, 0.639], [-6.387, 5.42, 0.639], [-6.387, 1.807, 0.639], [-3.832, 4.517, 1.916], [-3.832, 0.903, 1.916], [-1.278, 4.517, 1.916], [-1.278, 0.903, 1.916], [-6.387, 4.517, 1.916], [-6.387, 0.903, 1.916], [-2.555, 0.0, 1.916], [-2.555, 3.613, 1.916], [0.0, 0.0, 1.916], [0.0, 3.613, 1.916], [-5.11, 0.0, 1.916], [-5.11, 3.613, 1.916], [-2.555, 6.323, 3.194], [-2.555, 2.71, 3.194], [0.0, 6.323, 3.194], [0.0, 2.71, 3.194], [-5.11, 6.323, 3.194], [-5.11, 2.71, 3.194], [-1.278, 1.807, 3.194], [-1.278, 5.42, 3.194], [-6.387, 1.807, 3.194], [-6.387, 5.42, 3.194], [-3.832, 1.807, 3.194], [-3.832, 5.42, 3.194], [-7.662, 3.614, 4.461], [-5.106, 3.616, 4.462], [-6.39, 0.904, 4.469], [-2.553, 3.613, 4.463], [-1.278, 0.902, 4.461], [-3.829, 4.519, 4.471], [-0.001, 0.001, 4.461], [-3.836, 0.9, 4.468], [-6.386, 4.518, 4.467], [-1.276, 4.515, 4.464], [-2.554, 0.0, 4.462], [-5.114, -0.001, 4.467], [-6.383, 1.803, 5.738], [-7.662, 2.702, 5.744], [-2.552, 2.698, 5.745], [-1.271, 1.796, 5.734], [-5.106, 2.703, 5.749], [-3.834, 5.416, 5.74], [-7.671, 6.318, 5.744], [-2.559, 6.317, 5.746], [-1.281, 5.412, 5.733], [-3.83, 1.8, 5.737], [-6.394, 5.415, 5.738], [-5.115, 6.314, 5.752], [-0.004, 3.602, 6.991], [-2.549, -0.011, 6.992], [-2.555, 3.597, 6.992], [-7.661, -0.012, 6.991], [-5.11, -0.013, 7.002], [-5.111, 3.608, 6.991], [-1.273, 0.888, 7.016], [-3.832, 4.499, 7.019], [-6.391, 4.499, 7.018], [-1.282, 4.499, 7.012], [-6.384, 0.892, 7.03], [-3.832, 0.888, 7.029], [-2.551, 6.283, 8.321], [-7.664, 6.28, 8.32], [-1.276, 5.398, 8.319], [-3.826, 5.401, 8.332], [-1.276, 1.785, 8.326], [-3.83, 1.799, 8.328], [-6.388, 5.401, 8.33], [-5.108, 6.285, 8.341], [-6.389, 1.797, 8.331], [-2.553, 2.669, 8.338], [-7.664, 2.669, 8.335], [-5.111, 2.671, 8.34], [-2.539, 0.139, 9.344], [0.007, 3.783, 9.349], [-0.013, 0.14, 9.34], [-2.552, 3.786, 9.35], [-5.111, 3.785, 9.363], [-5.106, 0.14, 9.375], [-1.276, 0.814, 9.561], [-1.271, 4.447, 9.555], [-3.83, 4.444, 9.567], [-6.387, 4.452, 9.57], [-3.819, 0.809, 9.624], [-6.396, 0.805, 9.624], [-3.313, 1.332, 11.649], [-6.911, 1.328, 11.652], [-1.28, 2.902, 12.234], [-5.114, 3.029, 12.392], [-3.214, 6.234, 13.026], [-7.014, 6.234, 13.033], [-1.28, 0.612, 13.278], [-5.112, 0.652, 13.392], [-3.182, 0.635, 15.149], [-7.046, 0.638, 15.15], [-1.284, 2.511, 15.145], [-5.115, 2.5, 15.285], [-3.184, 5.929, 16.908], [-7.049, 5.93, 16.909], [-1.283, 0.454, 16.965], [-5.114, 0.4, 16.987], [-3.19, 0.58, 18.729], [-7.045, 0.582, 18.729], [-1.288, 2.398, 18.732], [-5.118, 2.379, 18.732], [-3.186, 5.924, 20.55], [-7.052, 5.926, 20.549], [-1.285, 0.45, 20.494], [-5.117, 0.395, 20.472], [-3.189, 0.63, 22.309], [-7.052, 0.633, 22.308], [-1.292, 2.504, 22.32], [-5.123, 2.493, 22.182]]}, "structure_relaxed_in_r2scan": {"lattice_angstrom": [[0.0, 7.227, 0.0], [-7.665, 0.0, 0.0], [3.826, 2.004, 37.724]], "species": ["Cu", "Cu", "Te", "Te", "Te", "Te", "Cu", "Cu", "N", "N", "N", "N", "N", "N", "B", "B", "B", "B", "B", "B", "N", "N", "N", "N", "B", "B", "B", "B", "B", "N", "N", "B", "N", "N", "N", "N", "N", "N", "B", "B", "B", "B", "B", "B", "B", "B", "B", "B", "N", "N", "B", "N", "N", "B", "N", "N", "N", "N", "N", "B", "B", "N", "B", "N", "B", "B", "N", "B", "N", "N", "N", "N", "N", "N", "B", "B", "B", "B", "B", "B", "N", "N", "N", "N", "N", "N", "B", "B", "B", "B", "B", "B", "N", "N", "N", "N", "N", "N", "B", "B", "B", "B", "B", "B", "N", "N", "N", "N", "N", "N", "B", "B", "B", "B", "B", "B", "N", "N", "N", "N", "N", "N", "B", "B", "B", "B", "B", "B", "N", "N", "N", "N", "N", "N", "B", "B", "B", "B", "B", "B", "B", "B", "N", "B", "N", "N", "B", "N", "N", "N", "B", "B", "B", "N", "N", "B", "N", "B", "N", "N", "B", "B", "B", "N", "B", "B", "B", "B", "B", "B", "N", "N", "N", "N", "N", "N", "N", "N", "B", "B", "B", "B", "B", "N", "B", "N", "N", "N", "B", "B", "B", "B", "B", "B", "N", "N", "N", "N", "N", "N", "Cu", "Cu", "Te", "Te", "Te", "Te", "Cu", "Cu", "Cu", "Cu", "Te", "Te", "Te", "Te", "Cu", "Cu", "Cu", "Cu", "Te", "Te", "Te", "Te", "Cu", "Cu", "Cu", "Cu", "Te", "Te"], "cartesian_positions_angstrom": [[-1.275, 6.237, -13.277], [-5.107, 6.047, -13.259], [-3.14, 4.518, -12.903], [-7.074, 4.518, -12.903], [-1.276, 1.305, -11.968], [-5.106, 1.184, -12.385], [-3.158, 6.85, -11.639], [-7.057, 6.852, -11.643], [-2.568, 6.233, -9.594], [-7.651, 6.234, -9.594], [-2.572, 2.703, -9.55], [-5.11, 6.239, -9.547], [-7.647, 2.702, -9.55], [-5.109, 2.685, -9.541], [-1.276, 5.567, -9.361], [-1.277, 1.947, -9.576], [-6.391, 2.021, -9.361], [-3.827, 2.021, -9.362], [-3.847, 5.562, -9.331], [-6.373, 5.561, -9.332], [-1.277, 0.886, -8.361], [-6.389, 0.884, -8.337], [-1.277, 4.502, -8.314], [-3.83, 0.884, -8.337], [-2.556, 3.61, -8.343], [-7.672, 0.02, -8.351], [-5.109, 0.01, -8.348], [-7.662, 3.61, -8.344], [-2.548, 0.02, -8.351], [-6.384, 4.499, -8.292], [-3.835, 4.499, -8.292], [-5.109, 3.62, -8.321], [-7.665, 6.335, -7.023], [-2.554, 6.334, -7.022], [-2.553, 2.712, -7.013], [-7.666, 2.713, -7.014], [-5.11, 6.337, -7.01], [-5.11, 2.713, -7.003], [-1.276, 1.81, -7.042], [-6.39, 1.817, -7.008], [-1.277, 5.432, -7.011], [-6.387, 5.435, -7.0], [-3.83, 1.818, -7.008], [-3.832, 5.435, -6.999], [-7.668, 3.614, -5.747], [-2.553, 0.007, -5.748], [-7.667, 0.007, -5.748], [-2.552, 3.614, -5.747], [-1.277, 4.523, -5.748], [-6.386, 0.906, -5.747], [-5.109, 0.003, -5.742], [-6.39, 4.524, -5.742], [-1.278, 0.905, -5.757], [-5.11, 3.621, -5.741], [-3.833, 0.906, -5.748], [-3.83, 4.523, -5.742], [-7.665, 2.711, -4.47], [-2.554, 6.324, -4.47], [-2.555, 2.711, -4.47], [-6.388, 1.81, -4.467], [-1.277, 5.423, -4.467], [-7.665, 6.325, -4.471], [-6.389, 5.424, -4.464], [-5.11, 6.324, -4.467], [-3.832, 5.424, -4.464], [-3.832, 1.81, -4.467], [-5.11, 2.712, -4.47], [-1.277, 1.808, -4.472], [-1.278, 4.517, -3.194], [-1.278, 0.903, -3.194], [-6.387, 4.517, -3.194], [-6.387, 0.903, -3.194], [-3.832, 4.517, -3.194], [-3.832, 0.903, -3.194], [0.0, 0.0, -3.194], [0.0, 3.613, -3.194], [-5.11, 0.0, -3.194], [-5.11, 3.613, -3.194], [-2.555, 0.0, -3.194], [-2.555, 3.613, -3.194], [0.0, 6.323, -1.916], [0.0, 2.71, -1.916], [-5.11, 6.323, -1.916], [-5.11, 2.71, -1.916], [-2.555, 6.323, -1.916], [-2.555, 2.71, -1.916], [-6.387, 1.807, -1.916], [-6.387, 5.42, -1.916], [-3.832, 1.807, -1.916], [-3.832, 5.42, -1.916], [-1.278, 1.807, -1.916], [-1.278, 5.42, -1.916], [-6.387, 0.903, -0.639], [-6.387, 4.517, -0.639], [-3.832, 0.903, -0.639], [-3.832, 4.517, -0.639], [-1.278, 0.903, -0.639], [-1.278, 4.517, -0.639], [-5.11, 3.613, -0.639], [-5.11, 7.227, -0.639], [-2.555, 3.613, -0.639], [-2.555, 7.227, -0.639], [0.0, 3.613, -0.639], [0.0, 7.227, -0.639], [-5.11, 2.71, 0.639], [-5.11, 6.323, 0.639], [-2.555, 2.71, 0.639], [-2.555, 6.323, 0.639], [-7.665, 2.71, 0.639], [-7.665, 6.323, 0.639], [-3.832, 5.42, 0.639], [-3.832, 1.807, 0.639], [-1.278, 5.42, 0.639], [-1.278, 1.807, 0.639], [-6.387, 5.42, 0.639], [-6.387, 1.807, 0.639], [-3.832, 4.517, 1.916], [-3.832, 0.903, 1.916], [-1.278, 4.517, 1.916], [-1.278, 0.903, 1.916], [-6.387, 4.517, 1.916], [-6.387, 0.903, 1.916], [-2.555, 0.0, 1.916], [-2.555, 3.613, 1.916], [0.0, 0.0, 1.916], [0.0, 3.613, 1.916], [-5.11, 0.0, 1.916], [-5.11, 3.613, 1.916], [-2.555, 6.323, 3.194], [-2.555, 2.71, 3.194], [0.0, 6.323, 3.194], [0.0, 2.71, 3.194], [-5.11, 6.323, 3.194], [-5.11, 2.71, 3.194], [-1.278, 1.807, 3.194], [-1.278, 5.42, 3.194], [-6.387, 1.807, 3.194], [-6.387, 5.42, 3.194], [-3.832, 1.807, 3.194], [-3.832, 5.42, 3.194], [-7.663, 3.616, 4.468], [-5.109, 3.614, 4.474], [-6.387, 0.905, 4.471], [-2.555, 3.615, 4.468], [-1.277, 0.904, 4.467], [-3.832, 4.517, 4.469], [0.002, 0.002, 4.465], [-3.834, 0.904, 4.47], [-6.386, 4.518, 4.47], [-1.277, 4.517, 4.467], [-2.556, 0.003, 4.465], [-5.111, 0.002, 4.468], [-6.383, 1.807, 5.752], [-7.663, 2.706, 5.745], [-2.556, 2.707, 5.745], [-1.277, 1.807, 5.745], [-5.109, 2.707, 5.755], [-3.834, 5.417, 5.749], [-7.665, 6.325, 5.741], [-2.554, 6.325, 5.74], [-1.277, 5.419, 5.742], [-3.835, 1.806, 5.752], [-6.386, 5.417, 5.749], [-5.109, 6.324, 5.745], [0.004, 3.619, 7.005], [-2.555, 0.011, 6.997], [-2.557, 3.62, 7.005], [-7.663, 0.011, 6.999], [-5.11, 0.007, 7.007], [-5.11, 3.612, 7.041], [-1.276, 0.912, 7.011], [-3.834, 4.514, 7.015], [-6.385, 4.515, 7.016], [-1.276, 4.514, 7.007], [-6.385, 0.91, 7.028], [-3.834, 0.909, 7.028], [-2.552, 6.308, 8.293], [-7.666, 6.306, 8.293], [-1.277, 5.429, 8.32], [-3.831, 5.419, 8.34], [-1.277, 1.817, 8.345], [-3.837, 1.828, 8.351], [-6.387, 5.418, 8.343], [-5.109, 6.314, 8.316], [-6.381, 1.828, 8.352], [-2.555, 2.693, 8.339], [-7.663, 2.693, 8.34], [-5.11, 2.692, 8.364], [-2.54, 0.146, 9.331], [0.003, 3.831, 9.362], [-0.013, 0.144, 9.331], [-2.56, 3.831, 9.362], [-5.11, 3.756, 9.575], [-5.11, 0.153, 9.363], [-1.276, 0.822, 9.547], [-1.279, 4.496, 9.54], [-3.815, 4.513, 9.548], [-6.406, 4.511, 9.549], [-3.818, 0.817, 9.596], [-6.401, 0.817, 9.598], [-3.23, 1.429, 11.648], [-6.992, 1.43, 11.65], [-1.279, 3.008, 12.357], [-5.111, 3.116, 11.972], [-3.248, 6.349, 12.963], [-6.975, 6.35, 12.963], [-1.279, 0.657, 13.281], [-5.111, 0.844, 13.297], [-3.204, 0.531, 15.185], [-7.019, 0.531, 15.185], [-1.279, 2.33, 15.3], [-5.112, 2.317, 15.508], [-3.183, 5.819, 16.957], [-7.042, 5.819, 16.957], [-1.28, 0.293, 17.059], [-5.112, 0.251, 16.995], [-3.208, 0.357, 18.875], [-7.017, 0.357, 18.875], [-1.28, 2.162, 18.854], [-5.112, 2.135, 18.845], [-3.185, 5.878, 20.847], [-7.04, 5.878, 20.847], [-1.28, 0.346, 20.694], [-5.113, 0.312, 20.759], [-3.205, 0.633, 22.566], [-7.02, 0.633, 22.565], [-1.28, 2.424, 22.398], [-5.113, 2.409, 22.198]]}}, {"contact_face": "(011)", "contact_strains_percent": [5.6, -3.4], "area_angstrom2": 55.4, "formula": "B90Cu16N90Te16", "electron_barrier_eV": 2.22, "hole_barrier_eV": 3.57, "interface_energy_J_per_m2": 3.38, "rough_electron_barriers_at_the_semiconductors_upper_and_lower_faces_from_the_field_in_its_middle_eV": [2.13, 2.3], "k_mesh": [4, 4, 1], "largest_force_eV_per_angstrom": 0.187, "relaxation_settled": true, "thickest_mixed_layer_angstrom": 0.0, "contact_atoms": 32, "contact_atoms_over_3.6_angstrom_from_the_semiconductors": 23, "structure_from_the_learned_potential": {"lattice_angstrom": [[5.11, 3.613, 0.0], [-5.11, 7.227, 0.0], [1.658, -4.152, 34.852]], "species": ["Cu", "Cu", "Te", "Te", "Te", "Te", "Cu", "Cu", "N", "N", "N", "N", "N", "N", "B", "B", "B", "B", "B", "B", "B", "N", "N", "B", "N", "B", "N", "B", "N", "B", "N", "B", "N", "N", "N", "N", "N", "N", "B", "B", "B", "B", "B", "B", "B", "B", "B", "N", "N", "B", "B", "N", "N", "N", "N", "B", "N", "N", "N", "B", "B", "B", "N", "B", "N", "B", "B", "N", "N", "N", "N", "N", "N", "N", "B", "B", "B", "B", "B", "B", "N", "N", "N", "N", "N", "N", "B", "B", "B", "B", "B", "B", "N", "N", "N", "N", "N", "N", "B", "B", "B", "B", "B", "B", "N", "N", "N", "N", "N", "N", "B", "B", "B", "B", "B", "B", "N", "N", "N", "N", "N", "N", "B", "B", "B", "B", "B", "B", "N", "N", "N", "N", "N", "N", "B", "B", "B", "B", "B", "B", "N", "N", "B", "B", "N", "B", "B", "N", "N", "B", "N", "B", "B", "B", "B", "B", "B", "N", "N", "B", "N", "N", "N", "N", "N", "B", "B", "N", "N", "B", "B", "B", "N", "B", "N", "N", "B", "B", "B", "B", "B", "B", "N", "N", "N", "N", "N", "N", "Cu", "Cu", "Te", "Te", "Te", "Te", "Cu", "Cu", "Cu", "Cu", "Te", "Te", "Te", "Te", "Cu", "Cu", "Cu", "Cu", "Te", "Te", "Te", "Te", "Cu", "Cu"], "cartesian_positions_angstrom": [[-2.903, 6.899, -13.899], [-0.478, 8.676, -13.911], [3.17, 3.399, -13.083], [-0.598, 5.984, -12.861], [1.703, 7.934, -12.645], [1.069, 1.578, -12.602], [-0.006, 9.752, -11.665], [-2.628, 7.009, -11.464], [-0.004, 9.831, -9.603], [-2.548, 6.242, -9.606], [2.563, 6.242, -9.561], [0.001, 2.643, -9.558], [0.009, 6.24, -9.562], [2.563, 2.639, -9.55], [1.28, 1.98, -9.362], [-3.831, 5.551, -9.351], [-1.301, 9.181, -9.348], [-1.27, 1.977, -9.349], [-1.252, 5.577, -9.341], [1.289, 5.578, -9.339], [5.11, 3.613, -8.325], [1.279, 8.085, -8.331], [-3.834, 8.086, -8.341], [2.56, 7.205, -8.322], [3.84, 4.476, -8.338], [0.0, 3.595, -8.323], [-1.279, 4.486, -8.324], [2.56, 3.597, -8.318], [-1.286, 8.086, -8.328], [-0.004, 7.203, -8.319], [1.278, 4.472, -8.321], [-2.56, 7.216, -8.306], [-0.003, 9.928, -7.033], [-2.562, 6.313, -7.024], [2.552, 6.311, -7.018], [2.559, 2.69, -7.013], [-0.0, 2.706, -7.013], [-0.0, 6.312, -7.011], [1.272, 1.808, -6.993], [-3.836, 5.415, -6.999], [-1.28, 5.42, -6.985], [-1.273, 1.806, -6.996], [-1.276, 9.024, -6.992], [1.279, 5.41, -6.991], [-0.004, -0.007, -5.739], [0.003, 7.215, -5.733], [-2.559, 3.604, -5.74], [1.272, 0.891, -5.744], [3.832, 4.504, -5.748], [2.558, 3.6, -5.739], [-2.56, 7.222, -5.742], [-1.278, 8.111, -5.745], [1.272, 8.123, -5.748], [-1.281, 4.505, -5.744], [1.279, 4.501, -5.742], [-0.001, 3.607, -5.738], [-0.002, 9.924, -4.474], [-2.553, 6.322, -4.475], [2.551, 6.316, -4.47], [-1.277, 5.416, -4.461], [1.275, 5.414, -4.461], [-1.28, 9.024, -4.463], [2.553, 2.699, -4.47], [-3.828, 5.418, -4.463], [-0.001, 6.315, -4.466], [-1.279, 1.803, -4.464], [1.272, 1.806, -4.46], [-0.005, 2.706, -4.473], [1.278, 8.13, -3.194], [1.278, 0.903, -3.194], [3.832, 4.517, -3.194], [-1.278, 4.517, -3.194], [-1.278, 8.13, -3.194], [1.278, 4.517, -3.194], [-2.555, 7.227, -3.194], [2.555, 3.613, -3.194], [0.0, 3.613, -3.194], [0.0, 7.227, -3.194], [-5.11, 7.227, -3.194], [-2.555, 3.613, -3.194], [-2.555, 6.323, -1.916], [2.555, 2.71, -1.916], [0.0, 2.71, -1.916], [-0.0, 6.323, -1.916], [0.0, 9.936, -1.916], [2.555, 6.323, -1.916], [-1.278, 9.033, -1.916], [-1.278, 1.807, -1.916], [1.278, 5.42, -1.916], [-3.832, 5.42, -1.916], [1.278, 1.807, -1.916], [-1.278, 5.42, -1.916], [-1.278, 8.13, -0.639], [3.832, 4.517, -0.639], [1.278, 4.517, -0.639], [1.278, 8.13, -0.639], [1.278, 0.903, -0.639], [-1.278, 4.517, -0.639], [-5.11, 7.227, -0.639], [0.0, 3.613, -0.639], [-2.555, 3.613, -0.639], [-2.555, 7.227, -0.639], [2.555, 3.613, -0.639], [-0.0, 7.227, -0.639], [0.0, 9.936, 0.639], [-0.0, 2.71, 0.639], [2.555, 6.323, 0.639], [-2.555, 6.323, 0.639], [2.555, 2.71, 0.639], [0.0, 6.323, 0.639], [1.278, 1.807, 0.639], [1.278, 5.42, 0.639], [-1.278, 5.42, 0.639], [-1.278, 9.033, 0.639], [-1.278, 1.807, 0.639], [-3.832, 5.42, 0.639], [1.278, 0.903, 1.916], [1.278, 4.517, 1.916], [-1.278, 4.517, 1.916], [-1.278, 8.13, 1.916], [3.832, 4.517, 1.916], [1.278, 8.13, 1.916], [2.555, 3.613, 1.916], [-2.555, 3.613, 1.916], [0.0, 7.227, 1.916], [-5.11, 7.227, 1.916], [0.0, 3.613, 1.916], [-2.555, 7.227, 1.916], [2.555, 2.71, 3.194], [2.555, 6.323, 3.194], [0.0, 6.323, 3.194], [0.0, 9.936, 3.194], [0.0, 2.71, 3.194], [-2.555, 6.323, 3.194], [-1.278, 1.807, 3.194], [-1.278, 5.42, 3.194], [-3.832, 5.42, 3.194], [1.278, 1.807, 3.194], [1.278, 5.42, 3.194], [-1.278, 9.033, 3.194], [3.828, 4.513, 4.478], [-1.279, 4.518, 4.482], [2.547, 3.609, 4.467], [-0.007, 3.608, 4.465], [1.268, 0.895, 4.471], [-0.006, -0.007, 4.466], [-2.566, 7.221, 4.464], [1.268, 8.121, 4.474], [-1.289, 8.119, 4.478], [-0.011, 7.222, 4.467], [1.265, 4.514, 4.477], [-2.555, 3.613, 4.463], [-1.277, 1.813, 5.724], [-3.838, 5.418, 5.722], [1.275, 1.801, 5.718], [-1.281, 9.028, 5.722], [1.274, 5.422, 5.724], [2.552, 2.697, 5.748], [0.006, 2.706, 5.741], [-1.28, 5.419, 5.734], [2.548, 6.322, 5.745], [-0.008, 9.924, 5.743], [-2.556, 6.314, 5.754], [-0.007, 6.319, 5.761], [3.829, 4.488, 7.05], [-2.564, 7.234, 7.048], [-2.562, 3.601, 7.061], [1.27, 8.098, 7.056], [1.274, 4.493, 7.054], [-0.006, 7.23, 7.056], [-0.005, -0.005, 7.052], [2.552, 3.611, 7.054], [-3.835, 8.1, 7.056], [-0.003, 3.609, 7.055], [-1.284, 4.492, 7.067], [-1.288, 8.092, 7.064], [-1.279, 1.983, 8.058], [1.288, 5.59, 8.068], [-1.294, 9.226, 8.059], [1.274, 1.996, 8.057], [-3.865, 5.589, 8.061], [-1.28, 5.558, 8.114], [2.554, 6.245, 8.29], [-0.014, 9.871, 8.288], [-0.007, 2.637, 8.284], [2.545, 2.659, 8.292], [-2.569, 6.243, 8.298], [0.002, 6.263, 8.358], [-2.41, 5.948, 10.252], [0.076, 6.913, 10.341], [-0.954, 4.136, 11.316], [-1.658, 8.663, 11.349], [-4.4, 6.973, 11.565], [2.012, 6.019, 11.837], [0.545, 7.964, 12.61], [-1.864, 6.192, 12.613], [-1.602, 8.324, 13.99], [-4.065, 6.55, 14.054], [2.147, 3.12, 14.897], [-0.416, 1.325, 14.964], [-1.681, 5.867, 15.154], [0.839, 7.726, 15.194], [-3.113, 7.882, 16.045], [-0.591, 9.68, 16.067], [2.399, 2.814, 17.49], [-0.213, 0.982, 17.517], [0.947, 4.765, 18.364], [-1.639, 2.984, 18.417], [-2.884, 7.539, 18.586], [-0.35, 9.377, 18.669], [0.812, 2.317, 19.489], [3.377, 4.171, 19.597]]}, "structure_relaxed_in_r2scan": {"lattice_angstrom": [[5.11, 3.613, 0.0], [-5.11, 7.227, 0.0], [1.609, -3.773, 35.358]], "species": ["Cu", "Cu", "Te", "Te", "Te", "Te", "Cu", "Cu", "N", "N", "N", "N", "N", "N", "B", "B", "B", "B", "B", "B", "B", "N", "N", "B", "N", "B", "N", "B", "N", "B", "N", "B", "N", "N", "N", "N", "N", "N", "B", "B", "B", "B", "B", "B", "B", "B", "B", "N", "N", "B", "B", "N", "N", "N", "N", "B", "N", "N", "N", "B", "B", "B", "N", "B", "N", "B", "B", "N", "N", "N", "N", "N", "N", "N", "B", "B", "B", "B", "B", "B", "N", "N", "N", "N", "N", "N", "B", "B", "B", "B", "B", "B", "N", "N", "N", "N", "N", "N", "B", "B", "B", "B", "B", "B", "N", "N", "N", "N", "N", "N", "B", "B", "B", "B", "B", "B", "N", "N", "N", "N", "N", "N", "B", "B", "B", "B", "B", "B", "N", "N", "N", "N", "N", "N", "B", "B", "B", "B", "B", "B", "N", "N", "B", "B", "N", "B", "B", "N", "N", "B", "N", "B", "B", "B", "B", "B", "B", "N", "N", "B", "N", "N", "N", "N", "N", "B", "B", "N", "N", "B", "B", "B", "N", "B", "N", "N", "B", "B", "B", "B", "B", "B", "N", "N", "N", "N", "N", "N", "Cu", "Cu", "Te", "Te", "Te", "Te", "Cu", "Cu", "Cu", "Cu", "Te", "Te", "Te", "Te", "Cu", "Cu", "Cu", "Cu", "Te", "Te", "Te", "Te", "Cu", "Cu"], "cartesian_positions_angstrom": [[-2.87, 6.834, -13.937], [-0.493, 8.451, -14.14], [3.237, 3.144, -13.077], [-0.518, 5.825, -13.019], [1.696, 7.842, -12.656], [1.048, 1.413, -12.302], [0.154, 9.69, -11.738], [-2.469, 6.756, -11.552], [0.002, 9.856, -9.582], [-2.539, 6.245, -9.579], [2.546, 6.275, -9.55], [-0.023, 2.695, -9.546], [0.004, 6.262, -9.544], [2.562, 2.682, -9.552], [1.268, 1.98, -9.497], [-3.837, 5.553, -9.383], [-1.302, 9.216, -9.362], [-1.28, 2.013, -9.355], [-1.254, 5.577, -9.338], [1.282, 5.599, -9.339], [5.115, 3.637, -8.358], [1.274, 8.111, -8.322], [-3.833, 8.117, -8.359], [2.552, 7.232, -8.337], [3.84, 4.507, -8.331], [0.002, 3.618, -8.336], [-1.28, 4.5, -8.305], [2.559, 3.622, -8.349], [-1.284, 8.112, -8.33], [-0.005, 7.23, -8.338], [1.282, 4.499, -8.314], [-2.562, 7.244, -8.344], [0.001, 9.941, -7.03], [-2.56, 6.33, -7.027], [2.554, 6.328, -7.008], [2.558, 2.713, -7.016], [0.001, 2.712, -7.012], [-0.002, 6.329, -7.006], [1.279, 1.817, -7.03], [-3.835, 5.428, -7.01], [-1.279, 5.429, -7.0], [-1.275, 1.815, -7.007], [-1.28, 9.044, -7.009], [1.279, 5.424, -7.001], [0.003, 0.003, -5.752], [-0.004, 7.228, -5.741], [-2.556, 3.616, -5.743], [1.279, 0.905, -5.755], [3.836, 4.516, -5.748], [2.556, 3.613, -5.748], [-2.558, 7.229, -5.75], [-1.28, 8.132, -5.747], [1.273, 8.132, -5.748], [-1.277, 4.517, -5.744], [1.278, 4.517, -5.741], [0.003, 3.611, -5.745], [0.002, 9.938, -4.472], [-2.556, 6.326, -4.47], [2.555, 6.324, -4.467], [-1.28, 5.42, -4.467], [1.278, 5.422, -4.466], [-1.278, 9.037, -4.468], [2.556, 2.711, -4.469], [-3.832, 5.421, -4.469], [-0.002, 6.322, -4.464], [-1.277, 1.808, -4.468], [1.278, 1.809, -4.471], [0.001, 2.71, -4.467], [1.278, 8.13, -3.194], [1.278, 0.903, -3.194], [3.832, 4.517, -3.194], [-1.278, 4.517, -3.194], [-1.278, 8.13, -3.194], [1.278, 4.517, -3.194], [-2.555, 7.227, -3.194], [2.555, 3.613, -3.194], [0.0, 3.613, -3.194], [0.0, 7.227, -3.194], [-5.11, 7.227, -3.194], [-2.555, 3.613, -3.194], [-2.555, 6.323, -1.916], [2.555, 2.71, -1.916], [0.0, 2.71, -1.916], [0.0, 6.323, -1.916], [0.0, 9.936, -1.916], [2.555, 6.323, -1.916], [-1.278, 9.033, -1.916], [-1.278, 1.807, -1.916], [1.278, 5.42, -1.916], [-3.832, 5.42, -1.916], [1.278, 1.807, -1.916], [-1.278, 5.42, -1.916], [-1.278, 8.13, -0.639], [3.832, 4.517, -0.639], [1.278, 4.517, -0.639], [1.278, 8.13, -0.639], [1.278, 0.903, -0.639], [-1.278, 4.517, -0.639], [-5.11, 7.227, -0.639], [0.0, 3.613, -0.639], [-2.555, 3.613, -0.639], [-2.555, 7.227, -0.639], [2.555, 3.613, -0.639], [0.0, 7.227, -0.639], [0.0, 9.936, 0.639], [0.0, 2.71, 0.639], [2.555, 6.323, 0.639], [-2.555, 6.323, 0.639], [2.555, 2.71, 0.639], [0.0, 6.323, 0.639], [1.278, 1.807, 0.639], [1.278, 5.42, 0.639], [-1.278, 5.42, 0.639], [-1.278, 9.033, 0.639], [-1.278, 1.807, 0.639], [-3.832, 5.42, 0.639], [1.278, 0.903, 1.916], [1.278, 4.517, 1.916], [-1.278, 4.517, 1.916], [-1.278, 8.13, 1.916], [3.832, 4.517, 1.916], [1.278, 8.13, 1.916], [2.555, 3.613, 1.916], [-2.555, 3.613, 1.916], [0.0, 7.227, 1.916], [-5.11, 7.227, 1.916], [0.0, 3.613, 1.916], [-2.555, 7.227, 1.916], [2.555, 2.71, 3.194], [2.555, 6.323, 3.194], [0.0, 6.323, 3.194], [0.0, 9.936, 3.194], [0.0, 2.71, 3.194], [-2.555, 6.323, 3.194], [-1.278, 1.807, 3.194], [-1.278, 5.42, 3.194], [-3.832, 5.42, 3.194], [1.278, 1.807, 3.194], [1.278, 5.42, 3.194], [-1.278, 9.033, 3.194], [3.833, 4.518, 4.472], [-1.276, 4.518, 4.477], [2.556, 3.615, 4.468], [0.002, 3.614, 4.47], [1.277, 0.901, 4.473], [-0.002, -0.001, 4.468], [-2.556, 7.225, 4.472], [1.276, 8.129, 4.474], [-1.28, 8.128, 4.477], [-0.003, 7.228, 4.471], [1.278, 4.52, 4.475], [-2.553, 3.616, 4.467], [-1.276, 1.82, 5.727], [-3.836, 5.43, 5.728], [1.279, 1.819, 5.727], [-1.282, 9.044, 5.735], [1.278, 5.432, 5.735], [2.554, 2.719, 5.739], [0.003, 2.718, 5.738], [-1.277, 5.427, 5.747], [2.555, 6.333, 5.734], [-0.003, 9.94, 5.738], [-2.555, 6.327, 5.755], [-0.002, 6.331, 5.752], [3.835, 4.498, 7.04], [-2.557, 7.243, 7.069], [-2.552, 3.618, 7.074], [1.274, 8.11, 7.045], [1.276, 4.503, 7.049], [-0.002, 7.233, 7.07], [-0.001, 0.007, 7.068], [2.556, 3.624, 7.074], [-3.83, 8.113, 7.046], [-0.002, 3.623, 7.079], [-1.277, 4.504, 7.062], [-1.279, 8.108, 7.061], [-1.272, 1.985, 8.068], [1.296, 5.597, 8.085], [-1.286, 9.208, 8.111], [1.277, 1.993, 8.072], [-3.859, 5.588, 8.076], [-1.274, 5.542, 8.176], [2.563, 6.261, 8.27], [-0.006, 9.884, 8.273], [0.003, 2.642, 8.267], [2.548, 2.661, 8.277], [-2.568, 6.256, 8.289], [0.016, 6.279, 8.318], [-2.411, 6.124, 10.316], [0.071, 6.942, 10.428], [-0.781, 4.31, 11.136], [-1.523, 8.774, 11.339], [-4.369, 7.105, 11.713], [2.069, 6.234, 11.839], [0.563, 8.065, 12.868], [-1.494, 6.342, 12.625], [-1.586, 8.355, 14.147], [-3.95, 6.721, 14.209], [2.251, 3.19, 14.946], [-0.446, 1.559, 15.304], [-1.565, 5.897, 15.147], [0.847, 7.969, 15.509], [-3.098, 8.001, 16.209], [-0.523, 9.946, 16.372], [2.414, 2.964, 17.655], [-0.341, 1.219, 17.864], [0.993, 4.913, 18.572], [-1.724, 3.37, 18.946], [-2.874, 7.709, 18.748], [-0.457, 9.683, 19.138], [0.748, 2.482, 19.774], [3.346, 4.519, 20.019]]}}], "notes_on_the_results": {"notes": ["the learned potential has this contact's own cell up to 4% from r²SCAN's, so its choice of cells, and the strain energy that the interface energy rests on, are less sure"]}, "run_times": ["structure search with the learned potential PET-MAD, 3 runs (202 to 228 atoms): 754 to 1,134 s each on 16 vCPUs (AMD EPYC, Intel Xeon).", "r²SCAN relaxation in our DFT code (228 atoms): 836 s on 16 vCPUs (Intel Xeon).", "r²SCAN single point in our DFT code (228 atoms): 1,036 s on 16 vCPUs (Intel Xeon).", "structure search with the learned potential PET-MAD (212 atoms): 1,091 s on 16 vCPUs (Intel Xeon).", "r²SCAN relaxation of a contact's cell in our DFT code (212 atoms): 430 s on 16 vCPUs (Intel Xeon).", "r²SCAN single point of a contact's cell in our DFT code (212 atoms): 167 s on 16 vCPUs (Intel Xeon).", "r²SCAN single point of the bulk semiconductor in our DFT code (2 atoms): 2 s on 16 vCPUs (AMD EPYC).", "r²SCAN single points of the bulk references in our DFT code, 4 runs (1 to 12 atoms): 3 to 9 s each on 8 vCPUs (AMD EPYC, Intel Xeon).", "r²SCAN single points of the bulk references in our DFT code, 2 runs (2 to 3 atoms): 6 to 7 s each on 16 vCPUs (AMD EPYC)."]}